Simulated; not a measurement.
{"formula": "CdMoTeO6", "space_group": "P-42_1m", "property": "relaxed structure and ground state", "method": {"name": "vdW-DF2", "program": "VASP 6.6.1", "in_general": "The crystal is relaxed with density functional theory in VASP, a plane-wave PAW code, using vdW-DF2, a nonlocal van der Waals functional, with spin. DFT starts from a learned potential's guess (PET-MAD or PET-OMat) where that lies near the starting structure, and from the starting structure too where the guess goes far. A few collinear magnetic orders are tried wherever a moment survives, and the relaxation keeps the starting symmetry unless such an order lowers it. All this is at 0 K, for perfectly ordered crystals, without zero-point energy, spin–orbit coupling or a Hubbard U. VASP gives the energies, forces and stresses, and our own optimiser moves the atoms and the cell, with the stress corrected for the finite cutoff."}, "structure": {"cell": {"a": 5.435, "c": 9.403}, "sites": [["Cd", "2a", 0, 0, 0], ["Mo", "2c", 0, 0.5, 0.3181], ["Te", "2c", 0, 0.5, 0.7432], ["O", "4e", 0.1816, 0.6816, 0.43], ["O", "4e", 0.2869, 0.7869, 0.7836], ["O", "4e", 0.3102, 0.8102, 0.1219]], "relaxed_in": "vdW-DF2", "starting_structure": "a measured one from the Crystallography Open Database", "before_relaxation": {"space_group": "P-42_1m", "cell": {"a": 5.286, "c": 9.066}, "sites": [["Cd", "2a", 0, 0, 0], ["Mo", "2c", 0, 0.5, 0.314], ["Te", "2c", 0, 0.5, 0.7424], ["O", "4e", 0.1803, 0.6803, 0.4299], ["O", "4e", 0.2821, 0.7821, 0.7872], ["O", "4e", 0.309, 0.809, 0.1231]]}}, "values": {"volume_Å3_per_atom": 15.43, "density_g_per_cm3": 5.17, "formation_energy_eV_per_atom": -1.742, "band_gap_eV": 2.99, "least_direct_gap_eV": 3.17, "magnetic_order": "none"}, "measured": ["Measured at an unlisted temperature: a = 5.286 Å and c = 9.066 Å (Zhao et al., Journal of Materials Chemistry C, 2013; COD 7233205). The relaxed volume is 9.7% larger. In the measured cell, the relaxed fractional coordinates put every atom within 0.05 Å of its measured place."], "notes_on_the_results": {"notes": ["Relaxed CdMoTeO₆: space group P-42_1m, 18 atoms in the primitive cell, 15.43 Å³ per atom, 5.17 g/cm³", "Neighbours: Cd has 8 O (4 at 2.28 and 4 at 2.81 Å). Mo has 4 O (2 at 1.75 and 2 at 1.90 Å) [MoO₄ tetrahedron, angles 106 to 119°]. Te has 4 O (2 at 1.93 and 2 at 2.24 Å, the nearest two 98° apart). O1 has 1 Mo at 1.75 Å. O2 has 1 Mo at 1.90 Å, 1 Te at 2.24 Å (Mo–O–Te 140°) and 2 Cd at 2.81 Å. O3 has 1 Te at 1.93 Å and 2 Cd at 2.28 Å. The shortest Cd–Cd distance is 3.84 Å.", "The strongest bonds, judged by their lengths, form layers, and the shortest contact between those is O–O at 3.11 Å.", "Formation energy: −1.742 eV per atom, from hcp Cd (space group P6_3/mmc), bcc Mo (space group Im-3m), trigonal Te (space group P3_121) and O₂ molecules.", "Magnetism: no moments survive from a start with parallel spins.", "Band gap (vdW-DF2): 2.99 eV, indirect, from Γ to a point near k = (0.45, 0, 0.48). The least direct gap is 3.17 eV, at a point near k = (0.42, 0.04, 0.5). Here k is in the reciprocal axes of the conventional cell."]}, "run_times": {"this_calculation": ["VASP, vdW-DF2 single point (18 atoms, 16 k-points, spin-polarised, light settings): 55 s on 32 vCPUs (AMD EPYC).", "The learned potential PET-OMat, finite-difference Hessian to precondition DFT's relaxation, 2 runs (18 atoms): 9 to 10 s each on 4 vCPUs (AMD EPYC).", "VASP, vdW-DF2 relaxation, 2 runs (18 atoms): 2.3 min (16 k-points, 6 steps) and 3.4 min (72 k-points, 3 steps) on 32 vCPUs (AMD EPYC).", "VASP, vdW-DF2 single point with band energies (18 atoms, 36 k-points, bands at 101 k-points): 3.3 min on 32 vCPUs (AMD EPYC).", "Together these used 5.3 vCPU-hours."]}}